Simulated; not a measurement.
{"formula": "BaMo0.9W0.1O4", "space_group": "I4_1/a", "property": "random alloy", "of": {"alloy": "BaMo1-xWxO4", "x": 0.1}, "method": {"name": "r²SCAN on a special quasirandom cell of 120 atoms, at 0 K and without the entropy of mixing; the gap is HSE06's without spin–orbit coupling, self-consistent on one k-point, plus what a dense mesh adds in the end members, and with degenerate band edges averaged", "program": "The DFT code, and icet 4.0 for the arrangement"}, "notes": ["A point with no name holds a band edge of an end member, and in the alloy may lie on a valley's slope.", "In our tests two codes' mixing energies differed by up to 1.3 meV per atom, which here would be 0.09 eV in the interaction parameter.", "The cell holds only 2 W atoms, so it is a rough stand-in for a random alloy, above all for the bowing.", "The distances are means over each shared site's 4 nearest atoms.", "The formation energy is relative to bcc Ba, bcc Mo, bcc W and O₂ molecules.", "Coordinates of k are in the reciprocal axes of the conventional cell."], "values": {"band_gap_eV": 5.6, "band_gap_with_spin_orbit_eV": 5.59, "gap_type": "direct", "valence_top_at": "Γ", "conduction_bottom_at": "Γ", "gaps_to_the_conduction_edge_at_other_points_eV": {"zone-boundary point k = (0, 0, 1)": 5.67, "near k = (0.38, 0.36, 1)": 5.72, "near k = (0.3, 0.06, 1)": 5.84}, "bowing_at_this_x_eV": 0.75, "bowing_with_spin_orbit_eV": 0.81, "end_members_gaps_in_this_structure_eV": {"BaMoO4": 5.59, "BaWO4": 6.34}, "mixing_energy_meV_per_atom": 0.0, "interaction_parameter_eV_per_shared_site": 0.002, "formation_energy_eV_per_atom": -2.772, "density_g_per_cm3": 5.05, "volume_Å3_per_atom": 16.77, "volume_above_vegards_law_percent": 0.0, "mean_nearest_neighbour_distances_Å": {"Mo–O": 1.77, "W–O": 1.78}}, "structure": {"origin_choice": 2, "cell": {"a": 5.619, "c": 12.748}, "sites": [["Ba", "4a", 0, 0.25, 0.125], [{"Mo": 0.9, "W": 0.1}, "4b", 0, 0.25, 0.625], ["O", "16f", 0.1212, 0.0179, 0.7026]], "relaxed_in": "r²SCAN", "starting_structure": "one between the relaxed BaMoO4 and BaWO4, both begun in the structure of BaMoO4, which is a measured one from the Crystallography Open Database"}, "ground_state": {"method": "r²SCAN", "program": "dft", "energy_above_hull_meV_per_atom": 0}, "notes_on_the_results": {"notes": ["The structure is the supercell's average, in BaMoO4's symmetry, and the atoms lie up to 0.01 Å from its sites. A learned potential took the relaxation's first steps, and DFT finished it."], "on_the_method": {"known_error": "In our tests on 35 oxides of early transition metals to which it gave over 4 eV, HSE06's gap was always wider than the measured one, mostly an edge of absorption, by 1.0 eV on average."}}, "run_times": {"this_property": ["r²SCAN single point, 2 runs (12 atoms): 10 s (4×4×4 k-mesh, spin-polarised) and 10 s (200 k-points) on 4 vCPUs (Intel Xeon).", "r²SCAN relaxation (12 atoms, 4×4×4 k-mesh, 5 steps): 11 s on 4 vCPUs (Intel Xeon).", "r²SCAN single point with band energies, 2 runs (12 atoms, 4×4×4 k-mesh): 8 s (bands at 3 k-points) and 12 s (bands at 44 k-points) on 4 vCPUs (Intel Xeon).", "The learned potential PET-MAD, first guess at the structure, which DFT may not use (12 atoms): 10 s on 4 vCPUs (AMD EPYC).", "r²SCAN single point, 4 runs (12 atoms): from 6 s (4×4×4 k-mesh, spin-polarised) to 10 s (80 k-points) on 4 vCPUs (AMD EPYC), summing to 29 s.", "r²SCAN relaxation (12 atoms, 4×4×4 k-mesh, 5 steps): 8 s on 4 vCPUs (AMD EPYC).", "r²SCAN relaxation (120 atoms, 2×2×2 k-mesh, 4 steps): 3.6 min on 16 vCPUs (AMD EPYC).", "r²SCAN single point with band energies, 4 runs (12 atoms): from 3 s (10 k-points, bands at 4 k-points) to 8 s (4×4×4 k-mesh, bands at 44 k-points) on 4 vCPUs (AMD EPYC), summing to 19 s.", "r²SCAN single point with band energies (120 atoms, 1 k-point, bands at 10 k-points): 1.9 min on 16 vCPUs (Intel Xeon).", "The learned potential PET-MAD, relaxations of the shaken end members, with the choice of their supercell (120 atoms): 59 s on 4 vCPUs (AMD EPYC).", "HSE06 single point with band energies, 4 runs (12 atoms, bands at 4 k-points): from 7 s (32 k-points) to 19 s (10 k-points) on 16 vCPUs, summing to 45 s.", "icet and the learned potential PET-MAD, search for a special quasirandom structure, and its relaxation to start DFT from (120 atoms): 32 s on 4 vCPUs (AMD EPYC).", "r²SCAN+SOC single point with band energies, 2 runs (12 atoms, 10 k-points, bands at 4 k-points): 8 s each on 4 vCPUs (AMD EPYC).", "r²SCAN+SOC single point with band energies (120 atoms, 1 k-point, bands at 1 k-point): 41 s on 16 vCPUs (AMD EPYC).", "HSE06 single point with unfolded bands (120 atoms, 1 k-point, bands at 4 k-points): 54 min on 16 vCPUs (Intel Xeon).", "Together these used 16 vCPU-hours.", "Its runs, timed or not, include those on its pure end members."]}}